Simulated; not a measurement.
{"film": "amorphous In–Zn oxide (In:Zn = 1:2)", "defect": "an oxygen vacancy", "method": "Plane-wave PAW DFT in VASP 6.6.1, with the potentials In_d, Ga_d_GW, Zn, O and H, at 450 eV, in a periodic amorphous cell of about 72 metal atoms, made self-consistent at the one k-point (¼, ¼, ¼). Each run begins with a rough one in PBEsol, which in a charged cell gives a BRMIX warning, as it starts from neutral atoms. Every run is a single point at a structure that r²SCAN relaxed in our DFT code, in a cell that a learned potential had quenched. A defect's structure is a minimum from a search about one site. It needn't be the lowest there, nor its charge the stable one. The cell has one defect for about 100 O, and a uniform background cancels any charge. Its O are matched to the perfect film's by the least movement, which also names any vacant site, and a distance from the defect is from the nearest of that site and its H. r²SCAN and LAK are meta-GGAs, and HSE06 is a screened hybrid. A hyperfine coupling, as ESR or ENDOR sees it, is between the cell's one unpaired electron and a nucleus, with the atoms at rest, scalar relativity and no spin–orbit coupling. It has an isotropic (Fermi contact) part and a dipolar one, and its principal values include both. The core's polarisation is included for O, and left out for the metals. The nuclear g-factors are 5.586 for ¹H, −0.758 for ¹⁷O, 1.231 for ¹¹⁵In, 1.344 for ⁶⁹Ga and 0.350 for ⁶⁷Zn, from PySCF's table. An atom's spin is that within its own sphere, so the atoms' spins add up to less than one, and H's small sphere holds only about 37% of a neutral H atom's. The spread is the share of the atoms over which the spin lies, by the participation ratio of their spins' sizes. The pattern's standard deviation is that in field of all the ESR lines together, resolved splittings included, from the couplings of all the cell's In, Ga and H, taken as those isotopes, over all directions, at a g of 2 and in a much greater field. It isn't one line's width, and where one nucleus gives most of it, ESR may see separate lines. In, Ga and Zn count as bonded to O within 2.65, 2.35 and 2.5 Å, and to H within 2.45, 2.2 and 2.25, and H to O within 1.3.", "film's_making": "The film is modelled by 7 cubic, periodic and stoichiometric cells of 156 atoms, with no surface and no hydrogen of their own. A learned potential cooled each from a melt, at 10 K/ps from 1,900 to 700 K, at no pressure. 1 more of this film's cells was dropped for beginning to crystallise. r²SCAN relaxed the cells to zero pressure, though a cube keeps a shear stress of about 1 GPa, and aged them: it put a vacancy (neutral, and +2) or a proton at each O, or a hydride beside each metal atom, relaxed, undid that and relaxed again, and kept any form that was over 0.04 eV lower with no O–O or metal–metal bond. A wider search can still find lower ones. A sputtered or ALD film isn't made so, and its structure may differ.", "known_errors": "Such a form is almost never the stable one, and many sites have none. Of about 2,100, 99% lay over the mean of the two neighbouring charges in HSE06, and a neutral H atom by 1.7 to 3.2 eV. In eight small radicals in r²SCAN, each element's largest principal values were on average within 3% of those of PySCF with all electrons. In another, whose spin lies in a p orbital of O, r²SCAN's isotropic part there was 50% too large, and HSE06's 4%. At a Zn with spin in its d shell, the core's term that is left out can exceed the isotropic coupling. In six defects' cells in r²SCAN, four k-points moved the largest isotropic coupling by at most 3%, though in three the gap closed, so a larger cell, which wasn't tried, might not hold the electron so. LAK's and HSE06's values are at r²SCAN's structure, and would differ at their own. No second code has repeated a film.", "lab_check": "Against the largest principal values at ten nuclei, of interstitial Zn in ZnSe, H in CaF₂, muonium in MgO and the radicals ZnH, GaO and InO, HSE06's median miss was 5%, with eight within 30%, which passes our bars of 15% and three quarters. r²SCAN's was 5%, and LAK's 6%. But the only Ga and In among them, in GaO and InO, were 46 and 68% too small in HSE06, 30 and 44% in r²SCAN, and 10 and 12% in LAK. We found no measured coupling of a vacancy, or in a film.", "series": "Hyperfine couplings: oxygen vacancies in amorphous In–Zn oxide (In:Zn = 1:2)", "cell": {"name": "cell 6, site 117", "atoms_with_no_defect": "In24 Zn48 O84", "side_Å": 12.61, "film's_density_g/cm³": 6.17}, "charge": "+1", "metals_about_the_vacant_site_in_the_perfect_film": "In2Zn2", "atoms_within_4_Å_of_the_defect_or_described_below,_by_their_numbers_in_this_cell,_xyz_in_Å": "the vacant site: 0.00 0.00 0.00; In 17: 0.56 0.65 1.43; Zn 53: -2.16 0.38 0.21; Zn 64: 0.59 1.69 -1.79; In 15: 0.54 -2.50 0.06; O 73: 1.50 -1.30 1.62; O 152: 0.11 -1.96 -2.02; Zn 66: -1.37 -0.82 -2.42; O 116: 2.21 0.79 -1.79; O 98: -2.58 -1.19 -0.85; O 84: 2.30 1.73 1.06; O 89: -0.81 1.00 -2.84; O 110: -1.02 -2.54 1.54; O 88: -0.28 2.62 1.77; O 72: -2.49 2.05 -0.64; O 82: -2.71 -0.38 1.90; O 104: 0.14 3.29 -0.89; In 18: 2.29 -1.21 -2.42; O 153: 0.01 0.47 3.52; O 93: 2.46 -2.62 -0.91; In 13: -1.38 -1.12 3.37; Zn 56: 1.47 3.49 0.57; In 16: -1.57 3.60 0.48; In 9: 3.56 -1.10 1.82; In 22: 1.85 0.86 4.74", "about_this_form": ["In r²SCAN this form's highest filled level lies over the conduction edge or within 0.6 eV of it, so in a larger cell the band may take its electrons."], "electrons": "one more than O²⁻, OH⁻, H⁻ and H₂ need", "spin's_spread": {"r²SCAN": 0.057, "LAK": 0.053, "HSE06": 0.045}, "atom_with_the_most_spin_in_its_sphere": {"r²SCAN": "In 17", "LAK": "In 17", "HSE06": "In 17"}, "nuclei,_which_are_any_H_and_the_atoms_with_the_most_spin_or_contact_density": [{"nucleus": "¹¹⁵In of atom 17", "neighbours": "O at 2.09, 2.16, 2.17 and 2.17 Å; nearest metal Zn at 2.99 Å", "from_the_defect_Å": 1.67, "in_the_perfect_film": "O at 2.11, 2.17, 2.18, 2.20, 2.21 and 2.29 Å; nearest metal Zn at 3.11 Å", "moved_from_there_Å": 0.52, "spin_in_s,_p_and_d": {"r²SCAN": "0.086 0.080 0.009", "LAK": "0.094 0.091 0.005", "HSE06": "0.103 0.082 0.010"}, "isotropic_coupling_MHz": {"r²SCAN": 2645, "LAK": 2744, "HSE06": 2854}, "principal_values_MHz": {"r²SCAN": [2559, 2561, 2814], "LAK": [2648, 2653, 2931], "HSE06": [2759, 2765, 3039]}}, {"nucleus": "¹⁷O of atom 88", "neighbours_(and_how_many_O_each_metal_has)": "Zn at 1.94 Å (5 O), In at 2.06 Å (5 O), In at 2.17 Å (4 O), Zn at 2.29 Å (5 O)", "from_the_defect_Å": 3.17, "in_the_perfect_film": "Zn at 1.98 Å (5 O), In at 2.10 Å (5 O), In at 2.21 Å (6 O), Zn at 2.21 Å (5 O)", "moved_from_there_Å": 0.26, "spin_in_s,_p_and_d": {"r²SCAN": "0.005 0.080 0.000", "LAK": "0.005 0.081 0.000", "HSE06": "0.006 0.081 0.000"}, "isotropic_coupling_MHz": {"r²SCAN": -42.3, "LAK": -45.7, "HSE06": -43.5}, "principal_values_MHz": {"r²SCAN": [-26.8, -27.1, -73.2], "LAK": [-31.0, -31.4, -74.8], "HSE06": [-27.4, -27.6, -75.4]}}, {"nucleus": "¹⁷O of atom 73", "neighbours_(and_how_many_O_each_metal_has)": "In at 2.08 Å (5 O), In at 2.17 Å (4 O), In at 2.19 Å (5 O)", "from_the_defect_Å": 2.56, "in_the_perfect_film": "In at 2.09 Å (5 O), In at 2.22 Å (6 O), In at 2.29 Å (6 O), In at 2.31 Å (6 O)", "moved_from_there_Å": 0.37, "spin_in_s,_p_and_d": {"r²SCAN": "0.006 0.061 0.000", "LAK": "0.006 0.065 0.000", "HSE06": "0.007 0.063 0.000"}, "isotropic_coupling_MHz": {"r²SCAN": -53.3, "LAK": -54.9, "HSE06": -56.1}, "principal_values_MHz": {"r²SCAN": [-41.8, -41.9, -76.4], "LAK": [-43.6, -43.8, -77.3], "HSE06": [-43.6, -43.8, -80.7]}}, {"nucleus": "⁶⁷Zn of atom 53", "neighbours": "O at 1.91, 1.94 and 1.94 Å; nearest metal In at 2.99 Å", "from_the_defect_Å": 2.21, "in_the_perfect_film": "O at 1.96, 1.96, 1.99 and 1.99 Å; nearest metal Zn at 2.91 Å", "moved_from_there_Å": 0.24, "spin_in_s,_p_and_d": {"r²SCAN": "0.012 0.026 0.016", "LAK": "0.011 0.027 0.017", "HSE06": "0.014 0.027 0.014"}, "isotropic_coupling_MHz": {"r²SCAN": 52.7, "LAK": 45.2, "HSE06": 56.3}, "principal_values_MHz": {"r²SCAN": [44.3, 48.2, 65.5], "LAK": [36.1, 40.0, 59.5], "HSE06": [48.2, 51.4, 69.2]}}, {"nucleus": "¹¹⁵In of atom 9", "neighbours": "O at 2.08, 2.08, 2.15, 2.18 and 2.23 Å; nearest metal Zn at 3.10 Å", "from_the_defect_Å": 4.15, "in_the_perfect_film": "O at 2.08, 2.09, 2.10, 2.14 and 2.28 Å; nearest metal Zn at 3.05 Å", "moved_from_there_Å": 0.14, "spin_in_s,_p_and_d": {"r²SCAN": "0.002 0.001 0.001", "LAK": "0.001 0.001 0.001", "HSE06": "0.002 0.001 0.001"}, "isotropic_coupling_MHz": {"r²SCAN": 57.3, "LAK": 41.3, "HSE06": 54.9}, "principal_values_MHz": {"r²SCAN": [54.8, 55.7, 61.5], "LAK": [38.7, 39.6, 45.7], "HSE06": [52.3, 52.9, 59.3]}}, {"nucleus": "¹¹⁵In of atom 22", "neighbours": "O at 2.08, 2.10, 2.14, 2.20 and 2.25 Å; nearest metal Zn at 3.11 Å", "from_the_defect_Å": 5.16, "in_the_perfect_film": "O at 2.07, 2.08, 2.09, 2.20 and 2.28 Å; nearest metal Zn at 3.07 Å", "moved_from_there_Å": 0.23, "spin_in_s,_p_and_d": {"r²SCAN": "0.001 0.000 0.000", "LAK": "0.001 0.000 0.000", "HSE06": "0.001 0.000 0.000"}, "isotropic_coupling_MHz": {"r²SCAN": 30.2, "LAK": 21.5, "HSE06": 25.8}, "principal_values_MHz": {"r²SCAN": [29.8, 30.0, 31.0], "LAK": [21.0, 21.2, 22.3], "HSE06": [25.3, 25.6, 26.6]}}], "ESR_pattern's_standard_deviation_mT": {"whole": {"r²SCAN": 271.8, "LAK": 282.0, "HSE06": 293.3}, "without_the_nucleus_that_adds_most": {"r²SCAN": 8.7, "LAK": 7.3, "HSE06": 7.9}}, "run_times": ["r²SCAN single point with spin, and hyperfine couplings, in VASP (155 atoms): 1,189 s on 16 vCPUs (Intel Xeon).", "LAK single point with spin, and hyperfine couplings, in VASP (155 atoms): 1,590 s on 16 vCPUs (AMD EPYC).", "HSE06 single point with spin, and hyperfine couplings, in VASP (155 atoms): 3,538 s on 32 vCPUs (AMD EPYC)."]}